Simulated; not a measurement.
{"formula": "MoMn4Ru", "space_group": "F-43m", "property": "Bader charges", "method": {"name": "r²SCAN, with Bader's analysis of the density", "program": "our DFT code", "known_error": "In our tests on over 100 crystals, our DFT code's and VASP's mean charges of an element differed by 0.01 e in the median, and by about 0.3 e at most, in perchlorates, where our DFT code's match a calculation with all the electrons."}, "notes": ["A Bader charge is not an oxidation state: in a salt it's usually smaller, and in an alloy it also counts how the atoms share the space.", "Our own script averages the atoms' charges, and gives any maximum of the density on a bond between two like atoms of a non-metal or metalloid to those atoms.", "Electrons between the atoms, as in an electride, count as an atom's unless the density has a maximum there.", "The remaining notes are on the crystal's structure and ground state.", "r²SCAN can give a metal moments that are too large, or that the real one lacks, and can choose the wrong order."], "caution": "The crystal's structure or ground state is in some doubt; see the notes after the results.", "structure": {"cell": {"a": 6.825}, "sites": [["Mo", "4a", 0, 0, 0], ["Mn", "16e", 0.6245, 0.6245, 0.6245], ["Ru", "4c", 0.25, 0.25, 0.25]], "relaxed_in": "r²SCAN", "starting_structure": "a calculated one from the Alexandria database"}, "values": {"mean_charges_e": {"Mo": 0.33, "Mn": 0.08, "Ru": -0.66}, "mean_basin_volumes_Å3": {"Mo": 15.9, "Mn": 11.4, "Ru": 17.8}}, "ground_state": {"method": "r²SCAN", "program": "our DFT code", "energy_above_hull_meV_per_atom": 235, "magnetic_order": "antiferromagnetic"}, "notes_on_the_results": {"notes": ["The remaining notes are on the crystal's structure and ground state.", "In its magnetic order, a distortion strains the crystal by up to 0.8% and shifts atoms by up to 0.07 Å, which is averaged out in the structure that is given."]}, "run_times": {"this_property": ["Our DFT code, r²SCAN single point with Bader charges (12 atoms, 500 k-points, spin-polarised): 43 s on 16 vCPUs (AMD EPYC)."]}}